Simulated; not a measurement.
{"formula": "CsAgPuTe3", "space_group": "Cmcm", "property": "effective masses", "method": {"name": "r²SCAN+rVV10 without spin–orbit coupling or phonons, as the bare bands' conductivity masses, averaged over each edge's carriers at 300 K", "program": "The DFT code and BoltzTraP2 26.3.1", "known_error": "We have no test on magnets or on bands as narrow as its electrons', whose masses depend strongly on the functional, and whose real carriers often hop as small polarons."}, "notes": ["A carrier's mass is the harmonic mean over directions.", "The distance to the next band is the least at one k-point, among the states within 0.1 eV of the edge.", "The moments are held in their order, which a real crystal may have lost at 300 K. Another order, even of nearly the same energy, can halve or double a heavy mass.", "Values are capped at 50 mₑ. A heavier mass is only rough, and the interpolation's noise can make it far too light.", "In reality an actinide's 5f bands are much changed by spin–orbit coupling and by correlation, which are left out, so the figures for any edge that is made of them are only a rough guide.", "The remaining notes are on the crystal's structure and ground state.", "A partly filled 5f shell has several states in r²SCAN, and a calculation can end in one that is up to 0.1 eV per atom above the lowest, with another gap and another ranking of the magnetic orders.", "The ground state's band edges weren't searched for again with spin–orbit coupling, so its gap with that may be too wide. The ground state's two gaps alone don't show whether spin–orbit coupling has inverted the bands.", "r²SCAN+rVV10 can choose the wrong magnetic order, or give one to a crystal that really has none."], "caution": "Some of these results are doubtful; see the notes after them.", "values": {"electron_mass_mₑ": 7.3, "electron_masses_by_direction_mₑ": {"along a": 4.4, "along c": 5.5, "along b": "over 50"}, "electron_density_of_states_mass_mₑ": 11, "effective_density_of_conduction_states_at_300_K_per_cm3": 9.4e+20, "distance_to_the_next_conduction_band_of_its_spin_eV": 0.0, "hole_mass_mₑ": 1.7, "hole_masses_by_direction_mₑ": {"along c": 0.98, "along a": 1.4, "along b": "over 50"}, "hole_density_of_states_mass_mₑ": 4.0, "effective_density_of_valence_states_at_300_K_per_cm3": 2e+20, "distance_to_the_next_valence_band_of_its_spin_eV": 0.0}, "structure": {"cell": {"a": 4.515, "b": 16.417, "c": 11.541}, "sites": [["Cs", "4c", 0, 0.2508, 0.25], ["Ag", "4c", 0, 0.5394, 0.25], ["Pu", "4a", 0, 0, 0], ["Te", "4c", 0, 0.9372, 0.25], ["Te", "8f", 0, 0.376, 0.5431]], "relaxed_in": "r²SCAN+rVV10", "starting_structure": "a calculated one from the Open Quantum Materials Database"}, "ground_state": {"method": "r²SCAN+rVV10", "program": "dft", "energy_above_hull_meV_per_atom": 1, "magnetic_order": "antiferromagnetic"}, "notes_on_the_results": {"notes": ["Electrons: 4.36 mₑ along a, 5.45 along c and over 2900 along b, with a harmonic mean of 7.26. Their density-of-states mass, with all bands and valleys, is 11.2 mₑ. Two bands of one spin meet at the edge, to within 5 meV.", "Holes: 0.98 mₑ along c, 1.38 along a and 340 along b, with a harmonic mean of 1.72. Their density-of-states mass, with all bands and valleys, is 3.98 mₑ. Two bands of one spin meet at the edge, to within 5 meV.", "HSE06 leaves no gap, so the real crystal may be a semimetal without these band edges.", "The magnetic cell is twice as large as the crystal's primitive cell. That folds the bands, so the next band can be the same one, brought from another wavevector.", "The remaining notes are on the crystal's structure and ground state.", "The ground state's moments on plutonium are the spins alone, without the orbital moments that spin–orbit coupling brings. The real moments on plutonium, and their order, may be quite different, or they may vanish.", "In r²SCAN+rVV10, a gap as narrow as this crystal's is often half the real one, or less."]}, "run_times": {"this_property": ["r²SCAN+rVV10 single point with band energies, 9 runs (24 atoms, 60 k-points, spin-polarised): from 3.3 min (bands at 138 k-points) to 17 min (bands at 160 k-points) on 16 vCPUs, summing to 83 min.", "BoltzTraP2, band interpolation and Boltzmann transport (24 atoms, 30 bands, 620 irreducible k-points): 13 s on 4 vCPUs (AMD EPYC).", "Together these used 22 vCPU-hours."]}}